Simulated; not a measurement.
{"formula": "Cu2O(AsO4)", "space_group": "Pc", "property": "altermagnetism and spin splitting", "method": {"name": "r²SCAN", "program": "dft", "known_error": "Its classing of a given order agreed with a second analysis for all 137 antiferromagnets in our tests, and r²SCAN overstated the largest splitting by 40% in the one metal that we set against photoemission (Yang et al., arXiv:2405.12575)."}, "notes": ["The remaining notes are on the crystal's structure and ground state.", "r²SCAN can choose the wrong magnetic order, or give one to a crystal that really has none."], "caution": "Some of these results are doubtful; see the notes after them.", "values": {"is_altermagnet": true, "largest_spin_moment_within_a_sphere_μB": 0.81, "wave_type": "d", "mean_splitting_in_the_top_1_eV_of_filled_states_eV": 0.019, "mean_splitting_in_the_bottom_1_eV_of_empty_states_eV": 0.009, "largest_splitting_in_those_filled_states_eV": 0.12, "is_clearly_below_other_sorts_of_order": false, "best_other_order_less_best_altermagnet_meV_per_magnetic_atom": -13}, "structure": {"cell": {"a": 5.791, "b": 8.441, "c": 9.88, "beta": 125.33}, "sites": [["Cu", "2a", 0, 0.1374, 0], ["Cu", "2a", 0.064, 0.2587, 0.3542], ["Cu", "2a", 0.5583, 0.247, 0.3574], ["Cu", "2a", 0.6396, 0.358, 0.7089], ["As", "2a", 0.0337, 0.4937, 0.0958], ["As", "2a", 0.5883, 0.0013, 0.6139], ["O", "2a", 0.1888, 0.1825, 0.2233], ["O", "2a", 0.2392, 0.0382, 0.5249], ["O", "2a", 0.382, 0.4782, 0.1844], ["O", "2a", 0.444, 0.3243, 0.4836], ["O", "2a", 0.6669, 0.0095, 0.9778], ["O", "2a", 0.6743, 0.1747, 0.2218], ["O", "2a", 0.797, 0.1442, 0.7584], ["O", "2a", 0.8416, 0.3527, 0.948], ["O", "2a", 0.9347, 0.3251, 0.4979], ["O", "2a", 0.9447, 0.4778, 0.2318]], "relaxed_in": "r²SCAN", "starting_structure": "a calculated one from the Materials Project"}, "ground_state": {"method": "r²SCAN", "program": "dft", "energy_above_hull_meV_per_atom": 36, "magnetic_order": "antiferromagnetic"}, "notes_on_the_results": {"notes": ["Those differ slightly, which adds to the error of any difference between the runs, and can by itself fail a check.", "These values belong to the calculated collinear order, which may well not be the real one, and another order would have others. With no atom moved, an order that alternates from cell to cell lies 13 meV per magnetic atom lower than the order that the search found.", "In the calculated order, spins are parallel out to 3.03 Å, and opposed in all of the Cu2–Cu4 pairs at 3.25 Å and in all of the Cu1–Cu2 pairs at 3.45 Å. An element's sites are numbered as they come in the structure. The real crystal's pattern can be another.", "It is an altermagnet, of d-wave type. No translation or inversion takes one spin's atoms to the other's, but a glide reflection does. So the two spins' bands are split, with a sign that changes across two surfaces through Γ. Of the orders that were searched, the best that isn't an altermagnet lies within 4 meV per magnetic atom of it, which is too close to rank. That compares the best order of each sort on the structure and k-points of the search's rougher runs, and so leaves out what each gains by relaxing. An order that alternates from cell to cell is no altermagnet. For each of the 7 distinct ways to double the cell, the one that is most like this order was also run, with no atom moved from this order's own relaxed structure. The lowest of those, which alternates across the (100) planes, lies 13 meV per magnetic atom lower. The energy that is given for the best other order counts the lowest of the doubled cells too.", "The splittings leave out spin–orbit coupling, and are between each band and the same band of the other spin at its k-point. A mean splitting is over a mesh of 251 k-points that is skewed to keep off the planes where symmetry allows no splitting. The largest splitting found in the top 1 eV of the filled states is 0.12 eV, between −0.57 and −0.45 eV from the valence top, at a point near k = (0.44, 0.17, −0.04). Bands are paired in order of energy, which understates a splitting where they cross. Here k is in the reciprocal axes of the conventional cell.", "Its class and wave type belong to the distorted crystal, and can be others in space group P2_1/c, with which the relaxation began.", "The remaining notes are on the crystal's structure and ground state.", "The crystal's relaxation began in space group P2_1/c with 32 atoms in the primitive cell, and didn't keep that symmetry.", "Without a U, the gap in r²SCAN of a compound with moments on an open d shell can be several times too narrow."]}, "run_times": {"this_property": ["r²SCAN single point with band energies (32 atoms, 240 k-points, bands at 125 k-points, spin-polarised): 4.2 min on 16 vCPUs (AMD EPYC).", "r²SCAN single point, 7 runs (spin-polarised): from 97 s to 5.6 min (both of those: 64 atoms, 64 k-points) on 16 vCPUs (AMD EPYC), summing to 18 min.", "r²SCAN single point (64 atoms, 64 k-points, spin-polarised): 33 min on 16 vCPUs (AMD EPYC).", "Together these used 15 vCPU-hours."]}}